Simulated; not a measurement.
{"formula": "BaLaNiRuO6", "space_group": "I-4", "property": "magnetic ground state among collinear orders", "method": {"name": "r²SCAN+U (U = 2.4 eV on Ni)", "program": "dft", "known_error": "On oxides and halides with a U in our tests, it told rightly whether a magnet has a net moment or is an antiferromagnet in 158 of 184, missed measured ordered moments by 0.3 μB on average, and gave an order to 10 of 11 that really have none. Its competing phases and elements may have used any of our builds. Put on one zero, their energies agreed within 0.13 meV per atom in nine of ten, but about one magnetic run in fifty ended in another state."}, "notes": ["The moments are spins alone, and a site's is that within a sphere whose radius is about 0.4 of its atom's shortest bond. That holds only a third to three quarters of a 4d or 5d ion's spin.", "A label such as O1 counts that element's sites, in the structure's order."], "caution": "Some of these results are doubtful; see the notes after them.", "values": {"magnetic_order": "antiferromagnetic", "kind_of_order_is_decided_in_this_method": true, "net_moment_μB_per_formula_unit": 0.0, "site_moments_μB": {"Ni": [1.7, -1.7], "Ru": [1.54, -1.54], "O1": [0.17, -0.17], "O2": [0.15, -0.15, 0.09, -0.09]}, "list_of_orders": [{"order": "the ground state's order (spins opposed in half of the Ni–Ru pairs at 3.95 Å and none at 4.03 Å)", "energy_meV_per_magnetic_atom": -10.1}, {"order": "spins opposed in all of the Ni–Ru pairs at 3.95 Å and none at 4.03 Å", "energy_meV_per_magnetic_atom": -9.0}, {"order": "spins opposed in half of the Ni–Ru pairs at 3.95 Å and half at 4.03 Å", "energy_meV_per_magnetic_atom": -3.6}, {"order": "parallel spins", "energy_meV_per_magnetic_atom": 0}, {"order": "Ni opposed to Ru (spins opposed in all of the Ni–Ru pairs at 3.95 Å and all at 4.03 Å)", "energy_meV_per_magnetic_atom": 27}]}, "structure": {"cell": {"a": 5.585, "c": 8.065}, "sites": [["Ba", "2a", 0, 0, 0], ["La", "2b", 0, 0, 0.5], ["Ni", "2c", 0, 0.5, 0.25], ["Ru", "2d", 0, 0.5, 0.75], ["O", "4f", 0, 0.5, 0.5072], ["O", "8g", 0.1997, 0.2127, 0.7335]], "relaxed_in": "r²SCAN+U (U = 2.4 eV on Ni)", "starting_structure": "a calculated one from the Alexandria database"}, "ground_state": {"method": "r²SCAN+U", "program": "dft", "energy_above_hull_meV_per_atom": 27}, "notes_on_the_results": {"notes": ["By their coarse meshes of k-points, the list's energies can be several meV off.", "The crystal lies 27 meV per atom above another structure of this formula, one from our own calculations in space group P-1.", "Spins are opposed in half of the Ni–Ru pairs at 3.95 Å and in none at 4.03 Å. The spins form alternating (110) layers, 3.9 Å apart. The pairs that O bridges at over 140° are Ni–O–Ru at 3.95 Å (159°), half opposed; and Ni–O–Ru at 4.03 Å (180°), all parallel.", "This is the lowest state found from nine collinear starts. The list's distances and energies, per Ni or Ru atom, are from rougher runs with fewer k-points, on the structure relaxed from parallel spins. With the two compared states relaxed and with the full k-points, this state lies 13.4 meV per Ni or Ru atom below parallel spins. The list leaves out further states, from +16.5 up.", "By our own fit to the orders' energies, the couplings compete. So a non-collinear order, which this search leaves out, is likely to be lower.", "In its magnetic order, a distortion shifts atoms by up to 0.01 Å, which is averaged out in the structure that is given. Before that averaging, Ni has 6 O (5 at 2.06 and 1 at 2.09 Å).", "The crystal has moments on Ru, which has no U, and in our tests on such compounds the gap in r²SCAN+U was typically a third of HSE06's.", "The ground state leaves out spin–orbit coupling, which is strong on Ru, and can change or remove the moments, and with them the order and any gap."]}}